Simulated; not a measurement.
{"formula": "La6AuTe2", "space_group": "P-62m", "property": "magnetic moments under pressure", "method": {"name": "r²SCAN+rVV10, from cells of slightly less and more volume with the shape and atoms relaxed, at 0 K", "program": "dft", "known_error": "In our tests of r²SCAN on three strongly magnetic metals, the net moment's fall with pressure was within 12% of the measured one in two of them, but three times too small in YFe₂, and in 29 crystals whose d ln m/d ln V was 1 or more, another meta-GGA found no magnetic order in half, and typically differed by a factor of two in the rest."}, "notes": ["The values leave out spin–orbit coupling."], "caution": "The crystal's structure or ground state is in some doubt; see the notes after the results.", "structure": {"cell": {"a": 8.89, "c": 4.147}, "sites": [["La", "3f", 0.4204, 0, 0], ["La", "3g", 0.7473, 0, 0.5], ["Au", "1a", 0, 0, 0], ["Te", "2d", "1/3", "2/3", 0.5]], "relaxed_in": "r²SCAN+rVV10", "starting_structure": "a calculated one from the Alexandria database"}, "values": {"log_moment_slope_with_log_volume": 4.3, "hydrostatic_bulk_modulus_GPa": 47.5}, "ground_state": {"method": "r²SCAN+rVV10", "program": "dft", "energy_above_hull_meV_per_atom": 19, "magnetic_order": "ferromagnetic", "kind_of_order_is_decided_in_this_method": false}, "notes_on_the_results": {"notes": ["With 2% less and more volume (steps of 0.02 in ln V), and the shape and atoms relaxed, in the same magnetic order, the pressure changes by +1.02 and −0.88 GPa, which is a bulk modulus of 47.5 GPa. Each 1% of volume changes a by 0.32% and c by 0.37%.", "The integral of the spin density's size, which is 0.31 μB per atom, changes by −7.03% when squeezed and by +10.16% when stretched, so d ln m/d ln V is 4.30. The net moment changes by −0.133 and +0.265 μB per formula unit.", "The remaining notes are on the crystal's structure and ground state.", "The magnetic order is undecided, since the lowest states are too close to rank with confidence. DFT often gives a metal weak moments that the real one lacks, so this one's may not be real.", "In its magnetic order, a distortion shifts atoms by up to 0.01 Å, which is averaged out in the structure that is given."]}, "run_times": {"this_property": ["r²SCAN+rVV10 relaxation in a fixed cell, 6 runs (9 atoms, 360 k-points, spin-polarised): from 1.9 min (3 steps) to 22 min (4 steps) on 16 vCPUs, summing to 39 min."]}}